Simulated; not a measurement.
{"formula": "Mg3Pd4In", "space_group": "I4/mmm", "property": "surface energy and work function", "of": {"face": "(1 0 1)", "termination": "half a plane of Mg, with Pd at 0.54 Å, Mg at 1.06 Å, Pd at 1.58 Å and In at 2.12 Å beneath it as cut"}, "method": {"name": "r²SCAN on a slab", "program": "dft", "known_error": "In our r²SCAN tests, work functions were 0.2 eV too low on average and up to 0.7 (37 faces of 16 crystals), and five elements' mean surface energies within 21% of measurement; compounds' are untested."}, "notes": ["The surface stress is rough: in our test on one face of a metal, it went from 0.8 to 1.9 N/m with the mesh and the thickness.", "The cut leaves half of one plane on each side, and a face that ends in a whole plane can have very different values.", "The cut breaks 26.3 Mg–Pd (2.74 to 2.77 Å), 16.4 Pd–Pd (3.18 to 3.24 Å), 9.8 Mg–Mg (3.18 to 3.19 Å), 6.6 Mg–In (3.18 Å) and 6.6 Pd–In (2.77 Å) bonds per nm², for the two new faces together.", "The slab is bare and stoichiometric. A learned potential (PET-OMat) chose its cut and starting positions, from which r²SCAN relaxed it. A reconstruction may have been missed, and no other thickness was tried."], "values": {"surface_energy_J_per_m2": 1.31, "work_function_eV": 3.84, "tensile_surface_stress_averaged_over_directions_N_per_m": 1.0, "outer_atoms_move_out_from_slab_middle_A": {"Mg": -0.19}}, "structure": {"cell": {"a": 4.498, "c": 12.781}, "sites": [["Mg", "2a", 0, 0, 0], ["Mg", "4e", 0, 0, 0.2493], ["Pd", "8g", 0, 0.5, 0.1267], ["In", "2b", 0, 0, 0.5]], "relaxed_in": "r²SCAN", "starting_structure": "a calculated one from the Alexandria database", "slab": {"atoms": 48, "thickness_A": 12.7, "surface_cell": {"a": 7.14, "b": 9.0, "gamma": 71.6}}}, "ground_state": {"method": "r²SCAN", "program": "dft", "energy_above_hull_meV_per_atom": 4, "magnetic_order": "none"}, "notes_on_the_results": {"notes": ["Another cut of this face gives 1.31 J/m², as the mean of its two sides."]}, "run_times": {"this_property": ["The learned potential PET-OMat, first guess at the structure, which DFT may not use (8 atoms): 9 s on 4 vCPUs (AMD EPYC).", "The learned potential PET-OMat, screening and relaxations of candidate slabs, 3 runs (at most 112 atoms): from 36 s (1 face) to 3.1 min (14 faces) on 16 vCPUs (AMD EPYC), summing to 4.7 min.", "r²SCAN relaxation in a fixed cell, 5 runs (cell with vacuum, 4 steps): from 20 s (16 atoms, 81 k-points) to 96 s (48 atoms, 30 k-points) on 16 vCPUs, summing to 3.5 min.", "r²SCAN single point, 7 runs: from 22 s (32 atoms, 81 k-points, cell with vacuum) to 1.8 min (8 atoms, 2,349 k-points) on 16 vCPUs, summing to 5.8 min.", "r²SCAN single point, 3 runs: from 59 s (16 atoms, 169 k-points, cell with vacuum) to 80 s (8 atoms, 1,859 k-points) on 4 vCPUs, summing to 3.5 min.", "Together these used 4.0 vCPU-hours.", "These runs were for 5 cuts of its faces together."]}}